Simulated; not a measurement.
{"title": "Selective deposition: Hf(NMe₂)₄ [tetrakis(dimethylamido)hafnium] on a layer of the inhibitor aniline on bare Ru(0001)", "layer": {"each_molecule_binds_by": "aniline → C₆H₆N* + ½ H₂", "molecules_in_the_full_cell": 3, "molecules_per_nm2": 1.9, "note": "The layer is taken as given here, whether or not it would form and last at a process's temperature."}, "notation": "A star marks what is bound to the surface, and an inhibitor's group is written as its formula in square brackets.", "series": [{"series": "Selective deposition: Hf(NMe₂)₄ [tetrakis(dimethylamido)hafnium] on a layer of aniline on each surface", "what_changes": "the surface"}, {"series": "Selective deposition: each precursor on a layer of aniline on bare Ru(0001)", "what_changes": "the precursor"}, {"series": "Selective deposition: Hf(NMe₂)₄ [tetrakis(dimethylamido)hafnium] on a layer of each inhibitor on bare Ru(0001)", "what_changes": "the inhibitor"}], "method": {"slab": "The slab was cut from the bulk crystal, with 4 atomic layers. The lowest 2 are held at the bulk's places. Its pattern was then repeated in a wider cell. Learned potentials proposed the layer's packing. For this record DFT relaxed all but the 50 held atoms of the slab's 139 (Ru₁₀₀C₁₈H₁₈N₃), in a periodic cell of 13.49 by 13.49 Å at 120° (1.57 nm²) that is 27.5 Å high. Those atoms and that height are the full layer's.", "dft": "Plane-wave PAW DFT, with a cutoff of 510 eV (around which the plane waves fade out), a 2×2 mesh of k-points shifted from Γ by 0.5 and 0.5 of a step, Gaussian smearing of 0.2 eV and a dipole correction. Each gas is one molecule in a box, at the same cutoff. Structures were converged on r²SCAN+rVV10's own forces, to 0.05 eV/Å, or at worst 0.1, unless a doubt says otherwise, by our optimiser, in which a learned potential only chooses the next point. Each energy is then a single point with a search for lower electronic states, magnetic ones included. The values in optB88-vdW and rev-vdW-DF2 are such single points on r²SCAN+rVV10's structures, and not those methods' own minima or saddles.", "search": "The structures were proposed by the potential PET-MAD (PET-MAD-S 1.6, learned from r²SCAN without spin), with D3(BJ) added. For binding, the whole precursor was dropped on the layer from up to 32 starts, and the lowest were briefly annealed with the layer. A reaction's own start counts as bound too, unless the potential's way in to it has a hump that would hinder it. A lower start behind such a hump is noted, or listed as a reaction if it binds by over 1.8 eV. Each search's energies count from the lowest, in DFT, of a few forms of the layer alone, among them any lower one that it had itself made. These reactions were searched, unless a note says otherwise: the sort that is fastest on the clean face and up to two others, at the roomiest places that the layer leaves, and the likeliest of a few sorts of attack on the inhibitor. For each, the precursor was lowered into the layer from up to 32 starts, held with its bonds half made, and annealed. The lowest structures were climbed to saddles, or scanned along those bonds. Where the top was low, the precursor was also drawn back out by stages, to look for a higher point on its way in. DFT then converged the best path's top and its products, but didn't follow the path between them. A saddle has a negative curvature in DFT along the reacting bonds, and may have soft unstable motions besides. Where none was reached, the top is a structure that springs held, without the springs' energy, which can lie above or below the true saddle. Where the way in has a top too, the values are for the one whose free energy at 500 K is estimated to be higher, and each rate takes whichever is higher by its own method and temperature. A second learned potential also annealed some of the best structures, and its structure is used where DFT found that clearly lower. A lower pose or path, or another reaction altogether, may exist.", "states": "All of these are r²SCAN+rVV10's, unless a key names another method. An atom's number is its place in the cell, and a bonded neighbour is any atom within about 1.3 times the sum of the covalent radii, which at a saddle can be a mere contact. Energies count from the surface before the step, with any arriving gas far away. The dipole is the whole cell's, and is positive where its positive end is on top. The room above a site is the mean distance to the inhibitors' nearest heavy atom from points 1.5, 3 and 4.5 Å above it, each counted up to 6 Å. Positions are those of the precursor and the atoms that hold it, with the vacuum along +z.", "rates": "Rates are by transition-state theory, from each named method's energies on r²SCAN+rVV10's structures, with a value for each temperature. The spread is the range of the methods' logarithms. rev-vdW-DF2 and optB88-vdW are close kin, so their agreement shows little. Gases are ideal, with their translation, rigid rotation, symmetry number and spin. Estimated vibrations come from a rule of ours, which turns a gas's rigid motions into soft vibrations and is fitted to calculated ones, so their prefactors are only typical ones. On 919 calculated states, most of them outside that fit, it misses the free energy's thermal part by 12% on average (about 13-fold in a rate at 280 °C), and by far more with bulky ligands, so it's shifted to match a like calculated state where there is one. For a bulky precursor that is bonded or reacting on an insulator's layer, that shift instead comes from fits of ours to how tightly its structure is held, made on about 4,000 calculated states. With each face left out in turn, they miss those states' thermal part by 5% on average (about threefold in a rate at 250 °C). They're less sure in the most crowded states, and at a top that is no saddle. On a conductor's layer the same fits are used, and are less sure, since they were made on insulators. They're corrected there by half of their mean miss on the clean face, for that precursor or else for others. Every site is taken to cover 0.2 nm², to match the calculated one, to ignore its neighbours and to trap each molecule that strikes it while it's empty. Desorption follows from that by detailed balance. “At once” marks a constant over kT/h, about 10¹³ s⁻¹, where this theory fails and no spread is given. A reaction's rate is how fast an unreacted site is converted for good, if that were its only reaction. A product can fall back until its by-product leaves, or until a further step uses it up, which is assumed to take a second. Only the time that a site spends unreacted is counted, so a rate can exceed that step's. An H atom that splits off an arriving molecule on a metal is assumed not to return. The rate includes the wait for a molecule, so it can't exceed the collisions, and methods that all reach that limit may still differ on the barrier. Tunnelling, other conformers and a weakly bound molecule's free gliding are left out, so the spread isn't the whole error. These are single steps on an ideal face, and not rates of growth."}, "known_errors": ["This method's transition states missed our check against measurements: r²SCAN+rVV10 put 18 of 19, mostly of small molecules on silicon and metals, lower against the gas than experiments do, and was off by 0.38 eV on average (76% of their mean size, or 3.7 decades in a rate at 250 °C), and rev-vdW-DF2 by 0.30 eV (59%). A second check judged r²SCAN+rVV10's mean errors by pass marks that we fixed beforehand. Its measurements are mostly of small molecules, and its desorptions mostly of weakly bound ones, near 200 K. The 55 free-energy barriers to desorption from metals were 22% off, mostly too high, which passes, but is no better than guessing one value for all (rev-vdW-DF2 was 30% off, mostly too low, and misses). Without Au and Ag r²SCAN+rVV10's error is 32%, which would miss. The 31 on bare oxides and graphite were 18% off, which passes (rev-vdW-DF2 was 29% off, and misses). The 20 prefactors of desorption were 1.5 decades off, mostly too high, which only just passes, but is no better than guessing one value for all. The 16 free-energy barriers to a first reaction on metals were 26% off, mostly too low, which misses (rev-vdW-DF2 was 26% off, mostly too low, and misses). The 14 free-energy barriers to a layer's decomposition on metals were 51% off, mostly too high, which misses, and is no better than guessing one value for all (rev-vdW-DF2 was 50% off, and misses). The worst was four times too high, in a perfect layer that left its fragments no free site, and 3 more layers gave no value. The 10 chances that a precursor reacts at a collision were 4.2 decades off, too high in 8, which misses, and is no better than guessing one value for all (rev-vdW-DF2 was 4.0 decades off, too high in 8, and misses). About half of those references are our estimates from the dose that saturates a face, whereas the calculation is for its best site. The 12 chances that H₂ or CH₄ reacts at a collision with a metal were 1.6 decades off, too high in 12, which passes (rev-vdW-DF2 was 1.0 decades off, too high in 10, and passes). The 43 full layers' densities were 27% off, which misses. On metals the outcome was right for 42 of 43 molecules that react on heating, and 18 of 27 that leave whole, which misses. Another 5 of its slowest cases hadn't ended. No rate was checked for a precursor of Mo, Ru or Hf, on a native oxide, or for any precursor on a layer.", "The layer is one packing in a small periodic cell, on an ideal slab, and a missing molecule repeats in every cell. A real layer has a range of gaps, and boundaries and dirt, and can spread aside to make room. A co-reactant can also change it, as by hydrolysing a silane's remaining ligands. So these numbers don't say whether a real film grows. No barrier in a layer has been checked against a measurement.", "Forty cases on layers were searched again, from another seed and with twice the effort. In r²SCAN+rVV10, 76 bound states moved by 0.06 eV on average (5% of the binding), and three were lower by 0.2 to 0.9 eV. 126 reactions' tops moved by 0.15 eV (13% of their mean distance from the gas's level): 12 were lower by 0.2 to 1.3 eV, and 14 higher by 0.2 to 1.0. So the fastest rate at 250 °C moved over a hundredfold on 17 of 75 faces. Both searches share their potentials and their rules for sites, and can miss the same path.", "Outside the rates, energies are electronic ones, extrapolated to no smearing, with no zero-point, thermal or entropy terms and no spin–orbit coupling. They hold for this slab and coverage, and the slab's size wasn't varied for this case.", "These are calculated steps on ideal slabs, and no forecast of whether or where a film grows, even where the methods agree. A rule that we built on such steps called 22 of 50 published cases of selective deposition rightly (44%), where always saying “no selectivity” gets 25."], "on_the_full_layer": {"the_layer_alone": {"room_above_the_roomiest_site_Å": 3.2, "work_function_eV": 3.72, "dipole_e_Å": 1.22}, "binding": {"value": {"quantity": "adsorption energy of the whole precursor, which is negative where it binds", "eV": {"r²SCAN+rVV10": -1.15, "optB88-vdW": -1.19, "rev-vdW-DF2": -0.88}, "agreement": "The slab's 3 methods with dispersion agree on the sign, and span 0.31 eV, or 27% of r²SCAN+rVV10's value."}, "held_by": "bonding of its Hf to an inhibitor's N and hydrogen bonding of its N to an inhibitor's H", "shortest_distances_Å": {"its N to an inhibitor's H": 2.24, "its Hf to an inhibitor's N": 2.61}, "height_of_its_Hf_above_the_undisturbed_layer's_highest_heavy_atom_Å": 2.5, "bader_charge_of_the_bound_molecule_e": 0.03}, "reactions": [{"sort": "scission of one of its C–H bonds", "equation": "Hf(NMe₂)₄ → C₈H₂₃HfN₄* + H*, by C–H scission", "outcome": "DFT converged a saddle, which in the learned potential leads from the whole precursor to the products. On the way in between the inhibitors, the potential found no hump that lay above both its own top of the reaction and a level 1.1 eV under the gas.", "values": [{"quantity": "energy of the saddle, from the layer and the gas apart", "eV": {"r²SCAN+rVV10": -0.77, "optB88-vdW": -0.69, "rev-vdW-DF2": -0.48}, "agreement": "The slab's 3 methods with dispersion agree on the sign, and span 0.29 eV, or 38% of r²SCAN+rVV10's value."}, {"quantity": "barrier, from the bound precursor to the saddle", "eV": {"r²SCAN+rVV10": 0.38, "optB88-vdW": 0.5, "rev-vdW-DF2": 0.41}, "agreement": "The slab's 3 methods with dispersion span 0.12 eV, or 32% of r²SCAN+rVV10's value."}, {"quantity": "that top less the same reaction's on the clean face, each from its own reactants apart, in its own cell and at its own best site, which needn't be the same one", "eV": {"r²SCAN+rVV10": 2.8, "optB88-vdW": 2.03, "rev-vdW-DF2": 2.36}, "agreement": "The slab's 3 methods with dispersion agree on the sign, and span 0.77 eV, or 28% of r²SCAN+rVV10's value."}, {"quantity": "reaction energy with all the products on the surface, from the layer and the gas apart", "eV": {"r²SCAN+rVV10": -1.16, "optB88-vdW": -1.12, "rev-vdW-DF2": -0.88}, "agreement": "The slab's 3 methods with dispersion agree on the sign, and span 0.28 eV, or 24% of r²SCAN+rVV10's value."}], "states": [{"state": "the reaction's top", "energy_eV": -0.77, "lengths_Å": {"C143–H147": 1.53, "H147–Ru97": 2.09, "C143–Ru97": 3.23}, "height_of_its_Hf_above_the_undisturbed_layer's_highest_heavy_atom_Å": 2.4, "bonded_neighbours_Å": {"Ru97": "9 Ru at 2.56 to 2.71", "C143": "H148 1.09, H149 1.09, N142 1.34", "H147": "Ru77 1.90"}, "bader_charges_e": {"Ru97": -0.01, "C143": 0.52, "H147": -0.16}, "work_function_eV": 3.52, "dipole_e_Å": 1.39}, {"state": "the products on the surface", "energy_eV": -1.16, "lengths_Å": {"C143–H147": 2.77, "H147–Ru97": 1.85, "C143–Ru97": 4.12}, "height_of_its_Hf_above_the_undisturbed_layer's_highest_heavy_atom_Å": 2.3, "bonded_neighbours_Å": {"Ru97": "H147 1.85, 9 Ru at 2.57 to 2.69", "C143": "H148 1.09, H149 1.09, N142 1.27", "H147": "Ru97 1.85, Ru76 1.88, Ru77 1.92"}, "bader_charges_e": {"Ru97": 0.01, "C143": 0.72, "H147": -0.31}, "work_function_eV": 3.01, "dipole_e_Å": 1.84}], "positions_Å": {"the reaction's top": "Ru77 2.70 12.44 12.33; Ru97 4.04 10.15 12.30; N101 -0.05 12.07 14.62; Hf140 0.67 12.18 16.92; C141 1.97 9.37 16.00; N142 2.13 10.80 15.95; C143 3.16 11.24 15.21; H144 2.91 8.86 16.28; H145 1.67 8.98 15.01; H146 1.21 9.10 16.74; H147 2.87 11.15 13.71; H148 3.38 12.30 15.27; H149 4.05 10.60 15.12; C150 0.38 11.11 19.85; N151 1.21 11.22 18.67; C152 2.51 10.63 18.96; H153 0.19 10.05 20.12; H154 -0.58 11.60 19.71; H155 0.87 11.57 20.72; H156 3.20 10.76 18.12; H157 2.96 11.10 19.84; H158 2.43 9.56 19.18; C159 -2.16 11.25 17.63; N160 -1.29 12.39 17.46; C161 -1.97 13.63 17.78; H162 -1.62 10.32 17.41; H163 -2.54 11.17 18.66; H164 -3.03 11.29 16.96; H165 -1.32 14.49 17.62; H166 -2.30 13.65 18.83; H167 -2.87 13.77 17.16; C168 2.59 14.33 18.19; N169 1.66 13.92 17.16; C170 1.23 15.03 16.34; H171 2.88 13.48 18.80; H172 2.14 15.09 18.85; H173 3.49 14.77 17.75; H174 0.67 14.68 15.47; H175 2.10 15.59 15.97; H176 0.60 15.75 16.89"}}, {"sort": "scission of its Hf–NMe₂ bond", "equation": "Hf(NMe₂)₄ → Hf(NMe₂)₃* + NMe₂*"}, {"sort": "an attack at the inhibitor's own N–H", "equation": "[C₆H₅N]H* + Hf(NMe₂)₄ → [C₆H₅N]Hf(NMe₂)₃* + HNMe₂", "outcome": "DFT converged a saddle, which in the learned potential leads from the whole precursor to the products. On the way in between the inhibitors, the potential found no hump that lay above both its own top of the reaction and a level 1.1 eV under the gas.", "values": [{"quantity": "energy of the saddle, from the layer and the gas apart", "eV": {"r²SCAN+rVV10": -0.54, "optB88-vdW": -0.54, "rev-vdW-DF2": -0.28}, "agreement": "The slab's 3 methods with dispersion agree on the sign, and span 0.26 eV, or 48% of r²SCAN+rVV10's value."}, {"quantity": "barrier, from the bound precursor to the saddle", "eV": {"r²SCAN+rVV10": 0.61, "optB88-vdW": 0.66, "rev-vdW-DF2": 0.6}, "agreement": "The slab's 3 methods with dispersion span 0.06 eV, or 10% of r²SCAN+rVV10's value."}, {"quantity": "reaction energy with all the products on the surface, from the layer and the gas apart", "eV": {"r²SCAN+rVV10": -1.61, "optB88-vdW": -1.62, "rev-vdW-DF2": -1.3}, "agreement": "The slab's 3 methods with dispersion agree on the sign, and span 0.32 eV, or 20% of r²SCAN+rVV10's value."}, {"quantity": "reaction energy with its last product in the gas, from the layer and the gas apart", "eV": {"r²SCAN+rVV10": -1.02, "optB88-vdW": -0.87, "rev-vdW-DF2": -0.74}, "agreement": "The slab's 3 methods with dispersion agree on the sign, and span 0.28 eV, or 27% of r²SCAN+rVV10's value."}], "states": [{"state": "the reaction's top", "energy_eV": -0.54, "lengths_Å": {"H108–N142": 1.32, "Hf140–N101": 2.39, "N101–H108": 1.33, "Hf140–N142": 2.27}, "height_of_its_Hf_above_the_undisturbed_layer's_highest_heavy_atom_Å": 2.4, "bonded_neighbours_Å": {"N101": "H108 1.33, C102 1.37, Ru78 2.14, Hf140 2.39", "H108": "N142 1.32, N101 1.33, Hf140 2.27", "Hf140": "N169 2.02, N151 2.04, N160 2.06, N142 2.27, N101 2.39, H108 2.27", "N142": "H108 1.32, C141 1.45, C143 1.46, Hf140 2.27"}, "bader_charges_e": {"N101": -1.29, "H108": 0.45, "Hf140": 2.44, "N142": -1.23}, "work_function_eV": 3.58, "dipole_e_Å": 1.34}, {"state": "the products on the surface", "energy_eV": -1.61, "lengths_Å": {"H108–N142": 1.03, "Hf140–N101": 2.09, "N101–H108": 3.39, "Hf140–N142": 2.53}, "height_of_its_Hf_above_the_undisturbed_layer's_highest_heavy_atom_Å": 1.9, "bonded_neighbours_Å": {"N101": "C102 1.38, Ru78 2.06, Hf140 2.09", "H108": "N142 1.03", "Hf140": "N169 2.05, N160 2.07, N151 2.08, N101 2.09, N142 2.53, C102 2.86", "N142": "H108 1.03, C143 1.47, C141 1.47, Hf140 2.53"}, "bader_charges_e": {"N101": -1.3, "H108": 0.35, "Hf140": 2.44, "N142": -1.1}, "work_function_eV": 3.61, "dipole_e_Å": 1.32}, {"state": "the surface without what leaves", "energy_eV": -1.02, "lengths_Å": {"Hf140–N101": 2.06}, "height_of_its_Hf_above_the_undisturbed_layer's_highest_heavy_atom_Å": 0.9, "bonded_neighbours_Å": {"N101": "C102 1.36, Ru78 2.05, Hf140 2.06", "Hf140": "N160 2.06, N101 2.06, N169 2.06, N151 2.06, Ru78 3.26, Ru77 3.43"}, "bader_charges_e": {"N101": -1.32, "Hf140": 2.36}, "work_function_eV": 3.66, "dipole_e_Å": 1.27}]}], "rates": {"celsius": [150, 250, 350], "gas_pressure_Pa": 10, "log10_collisions_with_a_site_per_second": [4.1, 4.1, 4.0], "the_whole_molecule": {"vibrations": "estimated", "entropy_of_adsorption_J_per_mol_K_at_250_C_and_1_bar": -249, "desorption": {"log10_prefactor_per_second_at_250_C": 20.9, "arrhenius_activation_energy_eV_at_250_C": {"r²SCAN+rVV10": 1.17, "rev-vdW-DF2": 0.91, "optB88-vdW": 1.22}, "log10_rate_constant_per_second": {"r²SCAN+rVV10": [6.9, 9.6, 11.4], "rev-vdW-DF2": [10.0, 12.1, "at once"], "optB88-vdW": [6.3, 9.1, 11.0], "spread": [3.7, 3.0, null]}}, "log10_share_of_sites_taken_if_it_did_not_react": {"r²SCAN+rVV10": [-2.8, -5.5, -7.3], "rev-vdW-DF2": [-5.9, -8.0, -9.4], "optB88-vdW": [-2.2, -5.0, -6.9], "spread": [3.7, 3.0, 2.5]}}, "reactions": [{"equation": "Hf(NMe₂)₄ → C₈H₂₃HfN₄* + H*, by C–H scission", "note": "By r²SCAN+rVV10 at 150 °C its H could return within a second, so its rate holds only if that H is carried off.", "vibrations": "estimated", "over_its_transition_state_from_the_bound_molecule": {"log10_prefactor_per_second_at_250_C": 12.8, "arrhenius_activation_energy_eV_at_250_C": {"r²SCAN+rVV10": 0.33, "rev-vdW-DF2": 0.36, "optB88-vdW": 0.45}, "log10_rate_constant_per_second": {"r²SCAN+rVV10": [8.9, 9.7, 10.2], "rev-vdW-DF2": [8.5, 9.3, 9.9], "optB88-vdW": [7.4, 8.5, 9.2], "spread": [1.5, 1.2, 1.0]}}, "log10_reverse_rate_constant_per_second": {"r²SCAN+rVV10": [8.1, 9.0, 9.7], "rev-vdW-DF2": [7.9, 8.9, 9.6], "optB88-vdW": [7.6, 8.6, 9.3], "spread": [0.5, 0.4, 0.4]}, "log10_chance_that_a_colliding_molecule_reacts_before_it_leaves": {"r²SCAN+rVV10": [0.0, -0.3, -1.2], "rev-vdW-DF2": [-1.5, -2.8, -3.6], "optB88-vdW": [0.0, -0.7, -1.8], "spread": [1.5, 2.5, 2.4]}, "log10_rate_per_site_per_second_if_it_were_the_only_reaction": {"r²SCAN+rVV10": [4.1, 3.8, 2.8], "rev-vdW-DF2": [2.7, 1.3, 0.5], "optB88-vdW": [4.1, 3.3, 2.2], "spread": [1.4, 2.5, 2.3]}}, {"equation": "Hf(NMe₂)₄ → Hf(NMe₂)₃* + NMe₂*"}, {"equation": "[C₆H₅N]H* + Hf(NMe₂)₄ → [C₆H₅N]Hf(NMe₂)₃* + HNMe₂, where the inhibitor's group is in square brackets", "vibrations": "estimated", "over_its_transition_state_from_the_bound_molecule": {"log10_prefactor_per_second_at_250_C": 12.6, "log10_rate_constant_per_second": {"r²SCAN+rVV10": [5.8, 7.1, 8.0], "rev-vdW-DF2": [5.8, 7.1, 8.0], "optB88-vdW": [5.2, 6.6, 7.6], "spread": [0.6, 0.5, 0.4]}}, "log10_rate_per_site_per_second_if_it_were_the_only_reaction": {"r²SCAN+rVV10": [3.0, 1.6, 0.6], "rev-vdW-DF2": [0.0, -0.9, -1.4], "optB88-vdW": [3.0, 1.6, 0.6], "spread": [3.0, 2.5, 2.0]}}]}}, "on_the_layer_with_one_molecule_missing": {"the_layer_alone": {"room_above_the_roomiest_site_Å": 4.9, "work_function_eV": 4.07, "dipole_e_Å": 0.94}, "binding": {"value": {"quantity": "adsorption energy of the whole precursor, which is negative where it binds", "eV": {"r²SCAN+rVV10": -3.08, "optB88-vdW": -2.35, "rev-vdW-DF2": -2.32}, "agreement": "The slab's 3 methods with dispersion agree on the sign, and span 0.76 eV, or 25% of r²SCAN+rVV10's value."}, "held_by": "bonding of its Hf to the face's Ru and bonding of its N to the face's Ru", "shortest_distances_Å": {"its Hf to the face's Ru": 2.86}, "height_of_its_Hf_above_the_undisturbed_layer's_highest_heavy_atom_Å": 0.3, "bader_charge_of_the_bound_molecule_e": 0.05}, "reactions": [{"sort": "scission of one of its C–H bonds", "equation": "Hf(NMe₂)₄ → C₈H₂₃HfN₄* + H*, by C–H scission", "outcome": "DFT converged a saddle, which in the learned potential leads from the whole precursor to the products. On the way in between the inhibitors, the potential found no hump that lay above both its own top of the reaction and a level 1.1 eV under the gas.", "values": [{"quantity": "energy of the saddle, from the layer and the gas apart", "eV": {"r²SCAN+rVV10": -2.6, "optB88-vdW": -1.8, "rev-vdW-DF2": -1.86}, "agreement": "The slab's 3 methods with dispersion agree on the sign, and span 0.80 eV, or 31% of r²SCAN+rVV10's value."}, {"quantity": "barrier, from the bound precursor to the saddle", "eV": {"r²SCAN+rVV10": 0.48, "optB88-vdW": 0.55, "rev-vdW-DF2": 0.46}, "agreement": "The slab's 3 methods with dispersion span 0.09 eV, or 19% of r²SCAN+rVV10's value."}, {"quantity": "that top less the same reaction's on the clean face, each from its own reactants apart, in its own cell and at its own best site, which needn't be the same one", "eV": {"r²SCAN+rVV10": 0.98, "optB88-vdW": 0.93, "rev-vdW-DF2": 0.98}, "agreement": "The slab's 3 methods with dispersion agree on the sign, and span 0.05 eV, or 5% of r²SCAN+rVV10's value."}, {"quantity": "reaction energy with all the products on the surface, from the layer and the gas apart", "eV": {"r²SCAN+rVV10": -3.67, "optB88-vdW": -2.77, "rev-vdW-DF2": -2.87}, "agreement": "The slab's 3 methods with dispersion agree on the sign, and span 0.90 eV, or 25% of r²SCAN+rVV10's value."}], "states": [{"state": "the reaction's top", "energy_eV": -2.6, "lengths_Å": {"C130–H134": 1.48, "H134–Ru89": 1.64, "C130–Ru89": 2.29}, "height_of_its_Hf_above_the_undisturbed_layer's_highest_heavy_atom_Å": 0.3, "bonded_neighbours_Å": {"Ru89": "H134 1.64, C130 2.29, 9 Ru at 2.61 to 2.74", "C130": "H135 1.09, H136 1.10, N129 1.45, Ru89 2.29", "H134": "Ru89 1.64"}, "bader_charges_e": {"Ru89": 0.04, "C130": 0.23, "H134": -0.03}, "work_function_eV": 3.24, "dipole_e_Å": 1.64}, {"state": "the products on the surface", "energy_eV": -3.67, "lengths_Å": {"C130–H134": 3.73, "H134–Ru89": 3.32, "C130–Ru89": 2.14}, "height_of_its_Hf_above_the_undisturbed_layer's_highest_heavy_atom_Å": 0.3, "bonded_neighbours_Å": {"Ru89": "C130 2.14, 9 Ru at 2.56 to 2.73", "C130": "H136 1.10, H135 1.13, N129 1.46, Ru89 2.14, Ru90 2.53", "H134": "Ru93 1.88, Ru94 1.91, Ru98 1.91"}, "bader_charges_e": {"Ru89": 0.1, "C130": 0.11, "H134": -0.3}, "work_function_eV": 3.28, "dipole_e_Å": 1.6}], "positions_Å": {"the reaction's top": "Ru76 -1.35 0.71 12.45; Ru81 -2.76 3.17 12.43; Ru85 0.07 3.12 12.43; Ru89 1.30 5.46 12.37; Hf127 -1.30 2.44 14.79; C128 1.64 3.02 15.18; N129 0.49 3.64 14.56; C130 0.64 5.08 14.53; H131 1.95 3.57 16.07; H132 2.52 2.95 14.50; H133 1.40 2.00 15.50; H134 1.58 6.02 13.89; H135 -0.33 5.59 14.52; H136 1.16 5.41 15.45; C137 -2.14 1.91 17.66; N138 -1.20 2.67 16.86; C139 -0.49 3.61 17.70; H140 -1.63 1.27 18.40; H141 -2.77 1.27 17.05; H142 -2.81 2.58 18.23; H143 0.14 4.27 17.10; H144 -1.19 4.25 18.26; H145 0.15 3.11 18.44; C146 -0.23 -0.43 15.17; N147 -1.39 0.30 14.69; C148 -2.57 -0.45 15.10; H149 0.67 0.15 15.01; H150 -0.32 -0.66 16.24; H151 -0.09 -1.39 14.63; H152 -3.49 0.08 14.90; H153 -2.52 -0.71 16.17; H154 -2.65 -1.41 14.55; C155 -3.12 4.68 15.22; N156 -3.20 3.35 14.62; C157 -4.46 2.73 14.98; H158 -2.10 5.08 15.18; H159 -3.45 4.65 16.27; H160 -3.74 5.41 14.67; H161 -4.47 1.67 14.73; H162 -5.32 3.18 14.43; H163 -4.69 2.85 16.04"}}], "not_searched": ["No further reaction was searched, since in the learned potential the precursor reacts freely with the face itself."], "rates": {"celsius": [150, 250, 350], "gas_pressure_Pa": 10, "log10_collisions_with_a_site_per_second": [4.1, 4.1, 4.0], "the_whole_molecule": {"vibrations": "estimated", "entropy_of_adsorption_J_per_mol_K_at_250_C_and_1_bar": -322, "desorption": {"log10_prefactor_per_second_at_250_C": 24.7, "arrhenius_activation_energy_eV_at_250_C": {"r²SCAN+rVV10": 3.02, "rev-vdW-DF2": 2.26, "optB88-vdW": 2.3}, "log10_rate_constant_per_second": {"r²SCAN+rVV10": [-11.3, -4.4, 0.3], "rev-vdW-DF2": [-2.3, 2.9, 6.4], "optB88-vdW": [-2.7, 2.6, 6.1], "spread": [9.0, 7.3, 6.1]}}, "log10_share_of_sites_taken_if_it_did_not_react": {"r²SCAN+rVV10": [0.0, 0.0, 0.0], "rev-vdW-DF2": [0.0, 0.0, -2.3], "optB88-vdW": [0.0, 0.0, -2.1], "spread": [0.0, 0.0, 2.3]}}, "reactions": [{"equation": "Hf(NMe₂)₄ → C₈H₂₃HfN₄* + H*, by C–H scission", "vibrations": "estimated", "over_its_transition_state_from_the_bound_molecule": {"log10_prefactor_per_second_at_250_C": 13.4, "arrhenius_activation_energy_eV_at_250_C": {"r²SCAN+rVV10": 0.44, "rev-vdW-DF2": 0.42, "optB88-vdW": 0.51}, "log10_rate_constant_per_second": {"r²SCAN+rVV10": [8.2, 9.2, 9.9], "rev-vdW-DF2": [8.4, 9.4, 10.0], "optB88-vdW": [7.3, 8.5, 9.3], "spread": [1.1, 0.9, 0.7]}}, "log10_reverse_rate_constant_per_second": {"r²SCAN+rVV10": [0.0, 2.5, 4.2], "rev-vdW-DF2": [0.7, 3.1, 4.7], "optB88-vdW": [1.2, 3.5, 5.1], "spread": [1.2, 1.0, 0.9]}, "log10_chance_that_a_colliding_molecule_reacts_before_it_leaves": {"r²SCAN+rVV10": [0.0, 0.0, 0.0], "rev-vdW-DF2": [0.0, 0.0, 0.0], "optB88-vdW": [0.0, 0.0, 0.0], "spread": [0.0, 0.0, 0.0]}, "log10_rate_per_site_per_second": {"r²SCAN+rVV10": [4.1, 4.1, 4.0], "rev-vdW-DF2": [4.1, 4.1, 4.0], "optB88-vdW": [4.1, 4.1, 4.0], "spread": [0.0, 0.0, 0.0]}}]}}, "run_times": ["annealing of the layer with the learned potential PET-MAD and D3(BJ), 2 runs (126 to 139 atoms): 431 to 497 s each on 16 vCPUs (AMD EPYC).", "search for the precursor's poses on the layer with the learned potential PET-MAD and D3(BJ), 2 runs (163 to 176 atoms): 1,271 to 1,285 s each on 16 vCPUs (AMD EPYC).", "search for the precursor's reaction in the layer with the learned potential PET-MAD and D3(BJ), 4 runs (163 to 176 atoms): 2,492 to 5,439 s each on 16 vCPUs (AMD EPYC).", "r²SCAN+rVV10 relaxation of a molecule in the DFT code, with the learned potential PET-MAD choosing the steps (37 atoms): 169 s on 16 vCPUs (AMD EPYC).", "r²SCAN+rVV10 single point of a molecule in the DFT code, with a search for lower electronic states (37 atoms): 47 s on 16 vCPUs (AMD EPYC).", "r²SCAN+rVV10 relaxation, with the learned potential PET-MAD choosing the steps, 13 runs (126 to 176 atoms): 83 to 705 s each on 16 vCPUs (AMD EPYC).", "anneals by molecular dynamics, and relaxations with a learned potential, and not DFT, 8 runs (163 to 176 atoms): 83 to 221 s each on one shared H100.", "r²SCAN+rVV10 single point, with a search for lower electronic states, 13 runs (126 to 176 atoms): 2,013 to 3,025 s each on 16 vCPUs (AMD EPYC, Intel Xeon).", "r²SCAN+rVV10 search for a saddle in the DFT code, with the learned potential PET-MAD choosing the steps, 6 runs (163 to 176 atoms): 498 to 3,360 s each on 16 vCPUs (AMD EPYC, Intel Xeon).", "r²SCAN+rVV10 relaxation of a molecule in the DFT code, with the learned potential PET-MAD choosing the steps (10 atoms): 28 s on 8 vCPUs (AMD EPYC).", "r²SCAN+rVV10 single point of a molecule in the DFT code, with a search for lower electronic states (10 atoms): 24 s on 8 vCPUs (AMD EPYC).", "rev-vdW-DF2 single point, with a search for lower electronic states, 13 runs (126 to 176 atoms): 751 to 1,267 s each on 16 vCPUs (AMD EPYC, Intel Xeon).", "optB88-vdW single point, with a search for lower electronic states, 13 runs (126 to 176 atoms): 690 to 1,350 s each on 16 vCPUs (AMD EPYC, Intel Xeon).", "rev-vdW-DF2 single point of a molecule in the DFT code, with a search for lower electronic states (37 atoms): 23 s on 16 vCPUs (AMD EPYC).", "optB88-vdW single point of a molecule in the DFT code, with a search for lower electronic states (37 atoms): 24 s on 16 vCPUs (AMD EPYC).", "rev-vdW-DF2 single point of a molecule in the DFT code, with a search for lower electronic states (10 atoms): 25 s on 8 vCPUs (Intel Xeon).", "optB88-vdW single point of a molecule in the DFT code, with a search for lower electronic states (10 atoms): 25 s on 8 vCPUs (Intel Xeon)."]}